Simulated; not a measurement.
{"formula": "InGaAs2", "space_group": "R3m", "property": "surface energy and band edges", "of": {"face": "(0 1 -1 2)", "terminations": ["InGa, with 2 As at 0.84 Å beneath it as cut", "2 As, with InGa at 0.84 Å beneath it as cut"]}, "method": {"name": "r²SCAN+rVV10 on a slab", "program": "dft"}, "notes": ["The cut breaks 3.3 Ga–As (2.51 Å) and 3.3 In–As (2.58 Å) bonds per nm², for the two new faces together.", "The slab's two sides differ, so its energy and stress are their means, and any pair of numbers is in the order of the terminations.", "The slab is bare and stoichiometric. A learned potential (PET-OMat) chose its cut."], "caution": "Some of these results are doubtful; see the notes after them.", "values": {"mean_surface_energy_J_per_m2": null, "ionisation_energy_eV": null, "electron_affinity_eV": null}, "structure": {"cell": {"a": 4.147, "c": 20.384}, "sites": [["In", "3a", 0, 0, 0], ["Ga", "3a", 0, 0, 0.4995], ["As", "3a", 0, 0, 0.1291], ["As", "3a", 0, 0, 0.619]], "relaxed_in": "r²SCAN+rVV10", "starting_structure": "a calculated one from the Alexandria database", "slab": {"atoms": 56, "thickness_A": 23.7, "surface_cell": {"a": 7.2, "b": 8.29, "gamma": 90.0}}}, "ground_state": {"method": "r²SCAN+rVV10", "program": "dft", "energy_above_hull_meV_per_atom": 34, "magnetic_order": "none"}, "notes_on_the_results": {"notes": ["As cut, the slab seems to have an electric field inside, from a polar cut or from charge that passes between its sides, and it wasn't relaxed. Another termination of this face needn't have one. Such a field tilts a slab's levels, and makes its energy depend on its thickness. So its figures are unreliable, and none is given as a value.", "The remaining notes are on the crystal's structure and ground state.", "Another structure of this formula, one from Alexandria in space group I-42d, lies 25 meV per atom below the crystal.", "In r²SCAN+rVV10, a gap as narrow as this crystal's is often half the real one, or less."], "on_the_method": {"known_error": "None applies, since it gives no value."}}, "run_times": {"this_property": ["The learned potential PET-OMat, first guess at the structure, which DFT may not use (4 atoms): 10 s on 4 vCPUs (AMD EPYC).", "The learned potential PET-OMat, screening and relaxations of candidate slabs, 4 runs (at most 128 atoms): from 29 s (1 face) to 3.4 min (12 faces) on 16 vCPUs, summing to 5.5 min.", "r²SCAN+rVV10 relaxation in a fixed cell, 4 runs (cell with vacuum): from 31 s (28 atoms, 12 k-points, 4 steps) to 75 s (40 atoms, 16 k-points, 5 steps) on 16 vCPUs (AMD EPYC), summing to 3.8 min.", "r²SCAN+rVV10 single point, 18 runs: from 20 s (28 atoms, 8 k-points, cell with vacuum) to 4.6 min (56 atoms, 56 k-points, cell with vacuum) on 16 vCPUs (AMD EPYC), summing to 26 min.", "r²SCAN+rVV10 single point, 7 runs: from 19 s (4 atoms, 272 k-points) to 1.9 min (4 atoms, 2,128 k-points) on 4 vCPUs (AMD EPYC), summing to 4.4 min.", "r²SCAN+rVV10 single point with band energies, 2 runs (40 atoms, cell with vacuum): 76 s (21 k-points, bands at 21 k-points) and 84 s (16 k-points, bands at 20 k-points) on 16 vCPUs (AMD EPYC).", "r²SCAN+rVV10 single point with band energies (4 atoms, 196 k-points, bands at 1 k-point): 8 s on 4 vCPUs (AMD EPYC).", "HSE06 single point with band energies, 2 runs (4 atoms, 196 k-points): 16 s (bands at 3 k-points) and 24 s (bands at 2 k-points) on 16 vCPUs (AMD EPYC).", "HSE06 single point, 2 runs (28 atoms, cell with vacuum): 9.3 min (9 k-points) and 13 min (8 k-points) on 16 vCPUs (AMD EPYC).", "Together these used 17 vCPU-hours.", "These runs were for 6 cuts of its faces together."]}}